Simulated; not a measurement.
{"formula": "Rb2SiH4", "space_group": "P2_1/m", "property": "relaxed structure and formation energy", "method": {"name": "r²SCAN", "program": "dft", "known_error": "On compounds other than oxides and halides in our tests, it missed measured formation enthalpies by 0.06 eV per atom and volumes by 1.6% on average. Its competing phases and elements may have used any of our builds. Put on one zero, their energies agreed within 0.13 meV per atom in nine of ten, but about one magnetic run in fifty ended in another state."}, "notes": ["A learned potential took the relaxation's first steps, and DFT finished it. No distortion of lower symmetry was looked for, except any that an order of spins or orbitals brings, so the crystal may be unstable against one.", "The hull is built from a list of measured and predicted phases of these elements, in the same method. Most of those were relaxed by a learned potential and then loosely by DFT, which in a few left the potential's cell as it was.", "The formation energy leaves out zero-point energy, which matters with so much hydrogen.", "A label such as Rb1 counts that element's sites, in the structure's order.", "The formation energy is relative to bcc Rb, diamond Si and H₂ molecules.", "Our list of phases has no other structure of this formula, so none was compared.", "The gap in r²SCAN is typically 20 to 30% too narrow, by our tests."], "structure": {"cell": {"a": 7.713, "b": 4.727, "c": 8.868, "beta": 107.84}, "sites": [["Rb", "2e", 0.0054, 0.25, 0.2966], ["Rb", "2e", 0.4819, 0.25, 0.6915], ["Si", "2e", 0.2583, 0.25, 0.994], ["H", "2e", 0.4588, 0.25, 0.0947], ["H", "2e", 0.7506, 0.25, 0.5024], ["H", "4f", 0.2007, 0.012, 0.0847]], "relaxed_in": "r²SCAN", "before_relaxation": {"source": "a calculated one from the Alexandria database", "space_group": "P2_1/m", "cell": {"a": 7.622, "b": 4.682, "c": 8.842, "beta": 107.78}, "sites": [["Rb", "2e", 0.0052, 0.25, 0.2984], ["Rb", "2e", 0.4808, 0.25, 0.6895], ["Si", "2e", 0.2578, 0.25, 0.992], ["H", "2e", 0.462, 0.25, 0.0939], ["H", "2e", 0.7509, 0.25, 0.5023], ["H", "4f", 0.1992, 0.0085, 0.0839]]}}, "values": {"formation_energy_eV_per_atom": -0.184, "energy_above_hull_meV_per_atom": 58, "cohesive_energy_eV_per_atom": 2.4, "band_gap_eV": 3.18, "gap_is_direct": false, "least_direct_gap_eV": 3.29, "density_g_per_cm3": 2.19, "volume_Å3_per_atom": 21.98, "magnetic_order": "none", "dimensions_of_bonding": 3, "is_polar": false, "nearest_neighbours_Å": {"Si–H": 1.53, "Rb–H": 2.91}, "neighbours": {"Rb1": "5 H (2 at 2.97, 1 at 3.06 and 2 at 3.20 Å)", "Rb2": "7 H at 2.91 to 3.14 Å", "Si": "3 H at 1.53 Å [SiH₃, with angles of 95 and 96°]", "H1": "1 Si at 1.53 Å and 2 Rb at 2.98 Å", "H2": "6 Rb at 3.04 to 3.20 Å", "H3": "1 Si at 1.53 Å and 2 Rb at 2.91 and 2.97 Å"}, "shortest_distances_of_other_pairs_Å": {"Rb–Si": 3.61}, "lowest_mixture_of_other_formulas": [{"formula": "Rb2SiH6", "space_group": "Fm-3m", "share_of_atoms": 0.771, "formation_energy_eV_per_atom": -0.258, "structure_is_from": "our own calculations"}, {"formula": "RbH", "space_group": "Fm-3m", "share_of_atoms": 0.114, "formation_energy_eV_per_atom": -0.257, "structure_is_from": "the Materials Project"}, {"formula": "RbSi", "space_group": "P-43n", "share_of_atoms": 0.114, "formation_energy_eV_per_atom": -0.127, "structure_is_from": "the Materials Project"}], "energy_above_that_mixture_meV_per_atom": 58}, "notes_on_the_results": {"notes": ["The strongest bonds, judged by their lengths, form a three-dimensional network only if contacts that aren't among the listed neighbours are counted too, of which the shortest is Rb–Si at 3.61 Å.", "No moments survive from a start with parallel spins.", "The band gap is indirect, from the zone-boundary point k = (0, 0, 0.5) to a point near k = (0.5, 0.47, 0). The least direct gap lies at a point near k = (0.5, 0.48, 0). Here k is in the reciprocal axes of the conventional cell."]}, "run_times": {"relaxation_and_ground_state": ["The learned potential PET-MAD, first guess at the structure, which DFT may not use (14 atoms): 11 s on 4 vCPUs (Intel Xeon).", "r²SCAN single point (14 atoms, 32 k-points, spin-polarised): 14 s on 4 vCPUs (Intel Xeon).", "r²SCAN relaxation, 2 runs (14 atoms): 9 s (140 k-points, 2 steps) and 13 s (32 k-points, 7 steps) on 16 vCPUs (Intel Xeon).", "r²SCAN single point with band energies (14 atoms, 32 k-points, bands at 93 k-points): 5 s on 16 vCPUs (Intel Xeon).", "r²SCAN single point with band energies, 4 runs (14 atoms, 32 k-points): from 7 s (bands at 14 k-points) to 18 s (bands at 33 k-points) on 4 vCPUs (Intel Xeon), summing to 44 s.", "Together these used 12 vCPU-minutes."]}}